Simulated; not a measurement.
{"formula": "VNi6Rh2", "space_group": "C2/m", "property": "orbital make-up of the electronic states", "method": {"name": "r²SCAN, with Löwdin's projections of the states", "program": "our DFT code", "known_error": "In our tests on 61 crystals, our DFT code and VASP agreed within 0.05 eV on a centre and 1 point on a share nine times in ten, but another choice of orbitals often changes a share by 10 to 60% of itself, and typically moves a centre by 0.1 eV, or by 0.3 for an early metal's d and 0.7 for a metal's p."}, "notes": ["Our DFT code projects the states on free atoms' orbitals, made orthogonal by Löwdin's method, and our own script averages over energy, so counts and shares are approximate.", "A shell's centre is the mean energy of the middle 80% of its filled states, over all its element's atoms, and its marks are the means around their 10% and 90% points. Its count includes its share of the bonds, so a formally empty shell has one too.", "Energies are from the Fermi level, and states are counted down to −12 eV, or −17 for V 3d. A shell may have gaps between its marks, so its centre is a mean and needn't be a level. Weight in a distant band can pull a mark far out, and the centre too.", "Densities of states are of both spins, and are converged to about 5%, except beside narrow peaks and in dips. Those at the Fermi level are averaged over about 0.1 eV, so beside a steep edge they take in its tail.", "The rest of the states lies in shells that aren't named, such as most elements' outer s, or in no orbital, as between the atoms. Most metals' empty p shells aren't projected on, so their neighbours' counts and shares take in part of that weight.", "The remaining notes are on the crystal's structure and ground state.", "r²SCAN can give a metal moments that are too large, or that the real one lacks, and can choose the wrong order."], "structure": {"cell": {"a": 8.179, "b": 3.52, "c": 7.679, "beta": 109.74}, "sites": [["V", "2a", 0, 0, 0], ["Ni", "4i", 0.0039, 0, 0.665], ["Ni", "4i", 0.3322, 0, 0.1124], ["Ni", "4i", 0.3398, 0, 0.451], ["Rh", "4i", 0.3373, 0, 0.7779]], "relaxed_in": "r²SCAN", "starting_structure": "a calculated one from the Alexandria database"}, "values": {"filled_shells": {"V 3d": {"electrons_per_atom": 3.9, "centre_eV": -2.61, "lower_mark_eV": -5.0, "upper_mark_eV": -0.5}, "Ni 3d": {"electrons_per_atom": 8.8, "centre_eV": -2.25, "lower_mark_eV": -4.3, "upper_mark_eV": -0.7}, "Rh 4d": {"electrons_per_atom": 8.3, "centre_eV": -3.32, "lower_mark_eV": -5.2, "upper_mark_eV": -0.8}}, "states_at_the_fermi_level_per_eV_per_atom": 0.93, "mean_states_per_eV_per_atom_in_ranges_from_the_fermi_level": {"−1.5 to 0 eV": 1.59, "−0.3 to 0 eV": 0.97, "0 to 0.3 eV": 1.09, "0 to 1.5 eV": 0.91}, "shares_at_the_fermi_level_percent": {"Ni 3d": 61, "Rh 4d": 17, "V 3d": 11, "the rest": 11}, "states_at_the_fermi_level_per_eV_per_atom_of_its_element": {"V 3d": 0.88, "Ni 3d": 0.85, "Rh 4d": 0.72}}, "ground_state": {"method": "r²SCAN", "program": "our DFT code", "energy_above_hull_meV_per_atom": 55, "magnetic_order": "ferrimagnetic"}, "notes_on_the_results": {"notes": ["Within 1.5 eV of the Fermi level the density of states, per eV and atom and averaged over about 0.1 eV, is highest (2.31) at the lower end of that range. Within 1.5 eV of the Fermi level it is lowest (0.65) at the upper end of that range."]}, "run_times": {"this_property": ["Our DFT code, r²SCAN single point with density of states (9 atoms, 11×11×11 k-mesh, 21×21×21 k-mesh for the density of states, spin-polarised): 7.4 min on 16 vCPUs (Intel Xeon)."]}}